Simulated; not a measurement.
{"formula": "NiPt2In4", "space_group": "R-3m", "property": "orbital make-up of the electronic states", "method": {"name": "r²SCAN, with Löwdin's projections of the states", "program": "our DFT code", "known_error": "In our tests on 61 crystals, our DFT code and VASP agreed within 0.05 eV on a centre and 1 point on a share nine times in ten, but another choice of orbitals often changes a share by 10 to 60% of itself, and typically moves a centre by 0.1 eV, or by 0.3 for an early metal's d and 0.7 for a metal's p."}, "notes": ["Our DFT code projects the states on free atoms' orbitals, made orthogonal by Löwdin's method, and our own script averages over energy, so counts and shares are approximate.", "A shell's centre is the mean energy of the middle 80% of its filled states, over all its element's atoms, and its marks are the means around their 10% and 90% points. Its count includes its share of the bonds, so a formally empty shell has one too.", "Energies are from the Fermi level, and states are counted down to −12 eV, or −17 for In 5s and In 5p. A shell may have gaps between its marks, so its centre is a mean and needn't be a level. Weight in a distant band can pull a mark far out, and the centre too.", "Densities of states are of both spins, and are converged to about 5%, except beside narrow peaks and in dips. Those at the Fermi level are averaged over about 0.1 eV, so beside a steep edge they take in its tail.", "The rest of the states lies in shells that aren't named, such as most elements' outer s, or in no orbital, as between the atoms. Most metals' empty p shells aren't projected on, so their neighbours' counts and shares take in part of that weight.", "These states are calculated without spin–orbit coupling, which would split In 5p and Pt 5d."], "structure": {"cell": {"a": 4.245, "c": 27.33}, "sites": [["Ni", "3a", 0, 0, 0], ["Pt", "6c", 0, 0, 0.0931], ["In", "6c", 0, 0, 0.1989], ["In", "6c", 0, 0, 0.3764]], "relaxed_in": "r²SCAN", "starting_structure": "a calculated one from the Alexandria database"}, "values": {"filled_shells": {"Ni 3d": {"electrons_per_atom": 8.9, "centre_eV": -1.37, "lower_mark_eV": -3.0, "upper_mark_eV": -0.6}, "Pt 5d": {"electrons_per_atom": 9.0, "centre_eV": -3.4, "lower_mark_eV": -4.8, "upper_mark_eV": -1.9}, "In 5s": {"electrons_per_atom": 1.2, "centre_eV": -5.6, "lower_mark_eV": -8.5, "upper_mark_eV": -1.3}, "In 5p": {"electrons_per_atom": 1.9, "centre_eV": -3.51, "lower_mark_eV": -7.4, "upper_mark_eV": -0.5}}, "states_at_the_fermi_level_per_eV_per_atom": 0.52, "mean_states_per_eV_per_atom_in_ranges_from_the_fermi_level": {"−1.5 to 0 eV": 0.93, "−0.3 to 0 eV": 0.51, "0 to 0.3 eV": 0.47, "0 to 1.5 eV": 0.37}, "shares_at_the_fermi_level_percent": {"In 5p": 48, "Ni 3d": 19, "Pt 5d": 15, "In 5s": 11, "the rest": 7}, "states_at_the_fermi_level_per_eV_per_atom_of_its_element": {"Ni 3d": 0.69, "Pt 5d": 0.28, "In 5s": 0.097, "In 5p": 0.44}}, "ground_state": {"method": "r²SCAN", "program": "our DFT code", "energy_above_hull_meV_per_atom": 118, "magnetic_order": "none"}, "notes_on_the_results": {"notes": ["Within 1.5 eV of the Fermi level the density of states, per eV and atom and averaged over about 0.1 eV, is highest (1.84) at −1.15 eV. It stays above half of that from −1.63 to −1.02 eV, which reaches beyond those 1.5 eV. Within 1.5 eV of the Fermi level it is lowest (0.27) at the upper end of that range."]}, "run_times": {"this_property": ["Our DFT code, r²SCAN single point with density of states (7 atoms, 10×10×10 k-mesh, 18×18×18 k-mesh for the density of states): 54 s on 16 vCPUs (Intel Xeon)."]}}